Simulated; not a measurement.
{"formula": "La2Nb2Ge2N", "space_group": "I4/mmm", "property": "magnetic moments under pressure", "method": {"name": "r²SCAN, from cells of slightly less and more volume with the shape and atoms relaxed, at 0 K", "program": "dft", "known_error": "In our tests of r²SCAN on three strongly magnetic metals, the net moment's fall with pressure was within 12% of the measured one in two of them, but three times too small in YFe₂, and in 29 crystals whose d ln m/d ln V was 1 or more, another meta-GGA found no magnetic order in half, and typically differed by a factor of two in the rest."}, "caution": "The crystal's structure or ground state is in some doubt; see the notes after the results.", "values": {"log_moment_slope_with_log_volume": 1.31, "hydrostatic_bulk_modulus_GPa": 99.7}, "structure": {"cell": {"a": 4.251, "c": 16.224}, "sites": [["La", "4e", 0, 0, 0.1696], ["Nb", "4c", 0, 0.5, 0], ["Ge", "4e", 0, 0, 0.3824], ["N", "2a", 0, 0, 0]], "relaxed_in": "r²SCAN", "starting_structure": "a calculated one from the Alexandria database"}, "ground_state": {"method": "r²SCAN", "program": "dft", "energy_above_hull_meV_per_atom": 31, "magnetic_order": "ferromagnetic", "kind_of_order_is_decided_in_this_method": false}, "notes_on_the_results": {"notes": ["With 2% less and more volume (steps of 0.02 in ln V), and the shape and atoms relaxed, in the same magnetic order, the pressure changes by +2.11 and −1.87 GPa, which is a bulk modulus of 99.7 GPa. Each 1% of volume changes a by 0.24% and c by 0.53%.", "The integral of the spin density's size, which is 0.16 μB per atom, changes by −2.84% when squeezed and by +2.40% when stretched, so d ln m/d ln V is 1.31. The net moment changes by −0.028 and +0.023 μB per formula unit.", "The remaining notes are on the crystal's structure and ground state.", "The magnetic order is undecided, since a rougher run with opposed spins, which are slight within the atomic spheres, ended near or below parallel spins and wasn't followed up. DFT often gives a metal weak moments that the real one lacks, so this one's may not be real."]}, "run_times": {"this_property": ["r²SCAN relaxation in a fixed cell, 5 runs (7 atoms, 576 k-points, spin-polarised): from 11 s (2 steps) to 28 s (4 steps) on 16 vCPUs, summing to 89 s."]}}